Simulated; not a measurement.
{"material": "amorphous SiO₂/largely crystalline HfO₂ with an oxide layer of Ti, at 3.6×10¹⁴ cations/cm²", "family": "thinner and thicker dipole layers between amorphous silica and largely crystalline hafnia", "design": {"dopant": "Ti", "codopant": null, "share": 50, "cations": 4}, "added_cations_1e14_per_cm2": {"Ti": 3.63}, "method": "Learned potentials made this structure. NEP89 quenched the two films, and PET-MAD relaxed them, and then, with every mass set to 25 u, melted the middle of the stack at 5000 K, held it at 3200 K for 4.5 ps, cooled it to 1400 K in 9 ps and then to 100 K, and relaxed it. r²SCAN at 500 eV (PAW, Γ point, dipole correction) then relaxed it for up to 12 steps, towards 0.12 eV/Å. Atoms tagged 0 stayed where the potentials put them, and those tagged 2 moved as one body. The undoped stacks' and crystalline oxides' values were calculated beforehand in the DFT code, with the same PAW files. A threshold shift is the vacuum step of a blank, which is the same stack with a layer of HfO₂, less this stack's. The blank's layer has as many cations as this one. What HSE06 adds to the blank is taken from a blank with eight. No cell was tested for whether bonds still join the silica to the hafnia.", "check_against_measurements": "At this dose the method failed its check. With La, Al and Y, mean shifts from the blank were 0.165 V off, where predicting no shift gives 0.166, though the three came out in the measured order. From the stack with no layer, which wasn't the check's zero, they were 0.05 V off. The measured values were interpolated or scaled from other doses, and the other elements and quantities are unchecked at this one. Measured with Ti alone, in other stacks: about +0.25 V for 1 nm of its oxide (Maeng et al., Applied Physics Letters 96, 082905, 2010).", "limits": "There is no silicon channel, gate metal or fixed charge, and the layer was put at the interface by hand. The potentials have no explicit long-range electrostatics. PET-MAD's energies favour large dipoles more than r²SCAN's do, so it probably exaggerates differences between layers. The slab's free faces can set its gap. The melt's height is fixed by an assumed volume for each oxide, which the added thickness mostly repeats.", "note": "This is one small glass. Its step scatters from glass to glass by 0.6 to 1.2 V, depending on the layer, so only the mean of many is a prediction. A state's shares are as the DFT code divides it among the atoms, and another division would give other shares.", "zero_of_the_shifts": "The blank only adds HfO₂ to HfO₂, which should shift nothing, yet its vacuum step lies 0.21 ± 0.05 V from that of the stack with no layer, for an unknown cause. So the zero of these shifts is unsure by about that much, and those from the blank were mostly more negative than the measured ones. This layer's mean shift is negative from the blank and positive from the stack with no layer, so the calculation doesn't show which way it moves a threshold.", "threshold_shift_of_all_cells_V": {"mean": -0.083, "standard_error": 0.065, "cells": 126, "mean_from_the_stack_with_no_layer": 0.122}, "r2SCAN": {"vacuum_step_hafnia_less_silica_eV": -1.756, "slab_gap_eV": 3.751, "highest_filled_state_shares": {"Si": 0.0, "O": 0.95, "Hf": 0.04, "Ti": 0.0}, "lowest_empty_state_shares": {"Si": 0.01, "O": 0.19, "Hf": 0.04, "Ti": 0.76}, "threshold_shift_V": 0.825, "largest_force_left_eV_per_angstrom": 0.091, "dopants": {"Ti": {"effective_coordination_number": 4.03, "oxygen_bond_angstrom": 1.834, "share_of_its_oxygens_on_Si": 0.33, "share_of_its_oxygens_on_Hf": 0.6}}, "Si_O_Si_bridges": 45, "oxygens_on_one_Si": 6, "O_O_bonds": 0}, "structure_from_the_learned_potentials": {"cell_angstrom": [10.5, 10.5, 28.0], "elements": "Si O Si O O Si Si O Si O O O O Si O Si O O O O Si O Si O O Si Si Si O O O O Si O O Si O O O Si O O O Si O Si O O O O O O O Si Si O O O O O O O Si Si Si O Si O O Si O O O Hf O O O Hf Hf O Hf O O O O O O O O O O Hf O O O Hf O O O Hf O O O O O Hf O O O Hf O Hf O Hf Hf O Hf O O O O O Hf Hf O Hf Hf O O O Hf O Hf Hf O O Hf O O O Hf O Hf Hf O O O Ti O Ti O O Ti O O Ti", "tags": "000011000110111111111010000111101010110101001101010011001110000000001100122111212212122122211111112122112221221221221211122211112212211221222111111111111111", "positions_angstrom": [[4.75, 7.036, 8.8], [2.42, 5.132, 6.054], [0.911, 1.338, 6.319], [9.968, 1.146, 5.55], [8.538, 0.547, 12.034], [7.39, 5.7, 9.452], [4.015, 5.354, 6.432], [6.361, 6.863, 9.01], [9.177, 10.267, 5.983], [10.239, 8.229, 9.995], [5.938, 0.108, 11.792], [8.077, 5.046, 8.153], [0.952, 3.514, 16.562], [4.489, 0.553, 11.183], [6.737, 4.628, 10.485], [8.809, 7.993, 10.716], [3.166, 4.218, 10.313], [8.671, 7.986, 12.335], [4.563, 0.738, 9.573], [2.168, 8.766, 9.495], [1.748, 4.662, 9.625], [4.184, 5.686, 8.041], [3.046, 8.42, 10.804], [8.884, 2.545, 8.265], [4.571, 6.675, 5.644], [6.017, 2.934, 6.407], [1.333, 4.062, 6.648], [7.378, 0.092, 11.016], [0.456, 9.942, 12.416], [6.59, 6.333, 12.516], [3.519, 9.809, 11.504], [9.097, 10.41, 7.623], [0.809, 3.59, 12.324], [2.568, 8.235, 5.663], [3.998, 1.977, 11.738], [8.727, 3.839, 7.292], [7.754, 9.172, 10.306], [7.133, 1.169, 9.813], [7.56, 3.459, 6.202], [7.499, 7.418, 13.34], [10.188, 4.301, 6.654], [7.276, 3.707, 12.955], [1.618, 2.688, 5.813], [0.97, 7.788, 9.016], [1.419, 6.225, 9.246], [10.148, 0.653, 11.686], [4.386, 8.223, 7.74], [2.376, 3.686, 12.742], [6.209, 0.022, 7.659], [10.022, 0.719, 10.039], [0.701, 8.116, 7.481], [10.209, 9.089, 5.462], [0.654, 4.282, 10.829], [3.629, 3.563, 11.735], [6.171, 10.5, 6.029], [0.667, 1.459, 7.919], [8.519, 6.483, 10.262], [4.862, 4.396, 12.312], [4.21, 7.42, 10.271], [5.818, 1.536, 5.567], [7.659, 10.104, 5.453], [1.819, 3.884, 8.169], [4.148, 8.184, 6.117], [5.887, 1.155, 8.768], [1.2, 8.951, 6.177], [4.926, 4.071, 6.014], [9.696, 1.158, 8.509], [5.078, 9.391, 5.528], [0.33, 2.055, 12.15], [6.411, 4.78, 12.085], [1.77, 10.483, 6.189], [5.759, 2.565, 7.978], [1.046, 7.775, 18.827], [4.284, 2.566, 22.123], [0.284, 9.57, 20.534], [4.218, 4.326, 18.589], [1.499, 1.301, 15.237], [5.532, 9.494, 18.424], [6.95, 7.816, 21.02], [8.603, 4.013, 15.418], [4.287, 6.065, 22.122], [3.141, 0.817, 22.545], [9.503, 0.897, 18.963], [5.583, 7.815, 22.492], [4.316, 0.677, 18.222], [0.286, 6.068, 20.534], [5.535, 9.569, 20.536], [9.429, 4.216, 18.646], [0.331, 4.316, 22.489], [8.06, 2.566, 20.731], [8.063, 6.067, 20.729], [2.786, 4.381, 17.151], [6.568, 7.8, 18.938], [0.28, 7.154, 13.97], [3.86, 5.981, 16.649], [5.307, 6.167, 18.298], [6.759, 0.774, 18.921], [9.337, 9.502, 17.246], [8.391, 4.317, 22.542], [0.181, 5.94, 18.387], [5.532, 2.568, 20.536], [3.143, 7.817, 22.544], [3.759, 2.665, 16.734], [1.872, 9.515, 17.024], [0.281, 2.565, 20.532], [9.536, 2.565, 22.119], [3.14, 4.317, 22.547], [0.129, 4.116, 13.744], [5.582, 4.316, 22.492], [9.539, 9.566, 22.123], [4.238, 10.257, 15.498], [9.535, 6.065, 22.12], [0.334, 0.818, 22.491], [7.868, 4.478, 17.294], [1.699, 4.317, 21.018], [2.813, 9.568, 20.732], [2.933, 0.745, 16.633], [5.535, 6.066, 20.535], [6.64, 9.863, 16.695], [9.288, 6.082, 16.962], [1.53, 4.386, 18.846], [8.393, 0.818, 22.547], [4.286, 9.567, 22.121], [6.949, 0.817, 21.021], [6.528, 5.819, 16.871], [0.362, 9.736, 18.403], [9.877, 5.736, 15.022], [6.538, 1.204, 14.554], [2.81, 2.568, 20.734], [2.813, 6.066, 20.732], [5.34, 2.557, 18.33], [5.583, 0.818, 22.494], [1.699, 0.816, 21.017], [2.665, 7.696, 16.498], [1.331, 6.133, 16.64], [8.061, 9.567, 20.738], [1.701, 7.817, 21.018], [1.559, 1.029, 18.593], [8.392, 7.814, 22.546], [0.333, 7.818, 22.49], [6.948, 4.317, 21.018], [6.662, 4.274, 18.944], [8.2, 0.642, 17.446], [0.128, 2.575, 18.407], [4.185, 8.084, 17.905], [9.632, 1.892, 16.722], [6.599, 8.628, 13.963], [1.293, 8.43, 13.294], [6.922, 2.563, 16.981], [7.703, 2.66, 14.391], [2.172, 7.647, 11.915], [9.186, 1.745, 14.226], [0.152, 2.434, 15.178], [8.239, 6.564, 14.472], [2.536, 8.3, 14.644], [5.964, 10.064, 14.966]]}, "structure_after_r2SCAN": {"cell_angstrom": [10.5, 10.5, 28.0], "elements": "Si O Si O O Si Si O Si O O O O Si O Si O O O O Si O Si O O Si Si Si O O O O Si O O Si O O O Si O O O Si O Si O O O O O O O Si Si O O O O O O O Si Si Si O Si O O Si O O O Hf O O O Hf Hf O Hf O O O O O O O O O O Hf O O O Hf O O O Hf O O O O O Hf O O O Hf O Hf O Hf Hf O Hf O O O O O Hf Hf O Hf Hf O O O Hf O Hf Hf O O Hf O O O Hf O Hf Hf O O O Ti O Ti O O Ti O O Ti", "tags": "000011000110111111111010000111101010110101001101010011001110000000001100122111212212122122211111112122112221221221221211122211112212211221222111111111111111", "positions_angstrom": [[4.75, 7.036, 8.8], [2.42, 5.132, 6.054], [0.911, 1.338, 6.319], [9.968, 1.146, 5.55], [8.513, 0.516, 12.013], [7.38, 5.695, 9.447], [4.015, 5.354, 6.432], [6.361, 6.863, 9.01], [9.177, 10.267, 5.983], [10.222, 8.221, 9.972], [5.922, 0.094, 11.777], [8.077, 5.046, 8.153], [0.811, 3.65, 16.391], [4.478, 0.569, 11.172], [6.684, 4.64, 10.475], [8.776, 8.004, 10.664], [3.158, 4.221, 10.285], [8.603, 8.068, 12.276], [4.556, 0.74, 9.564], [2.151, 8.777, 9.51], [1.756, 4.681, 9.592], [4.184, 5.686, 8.041], [3.049, 8.436, 10.805], [8.884, 2.545, 8.265], [4.571, 6.675, 5.644], [6.017, 2.934, 6.407], [1.333, 4.062, 6.648], [7.36, 0.077, 10.988], [0.449, 10.006, 12.37], [6.481, 6.443, 12.405], [3.497, 9.837, 11.5], [9.097, 10.41, 7.623], [0.757, 3.637, 12.234], [2.568, 8.235, 5.663], [4.031, 2.007, 11.735], [8.727, 3.839, 7.292], [7.726, 9.181, 10.225], [7.122, 1.185, 9.817], [7.56, 3.459, 6.202], [7.426, 7.474, 13.246], [10.188, 4.301, 6.654], [7.16, 3.874, 12.997], [1.618, 2.688, 5.813], [0.97, 7.788, 9.016], [1.448, 6.242, 9.227], [10.104, 0.689, 11.66], [4.386, 8.223, 7.74], [2.315, 3.67, 12.677], [6.209, 0.022, 7.659], [10.005, 0.721, 10.027], [0.701, 8.116, 7.481], [10.209, 9.089, 5.462], [0.624, 4.309, 10.746], [3.598, 3.576, 11.71], [6.171, 10.5, 6.029], [0.667, 1.459, 7.919], [8.507, 6.471, 10.269], [4.77, 4.477, 12.307], [4.212, 7.44, 10.265], [5.818, 1.536, 5.567], [7.659, 10.104, 5.453], [1.819, 3.884, 8.169], [4.148, 8.184, 6.117], [5.887, 1.155, 8.768], [1.2, 8.951, 6.177], [4.926, 4.071, 6.014], [9.696, 1.158, 8.509], [5.078, 9.391, 5.528], [0.246, 2.113, 12.107], [6.309, 4.877, 12.049], [1.77, 10.483, 6.189], [5.759, 2.565, 7.978], [0.942, 8.026, 18.479], [4.071, 2.842, 21.893], [0.071, 9.846, 20.304], [4.021, 4.526, 18.393], [1.409, 1.531, 14.907], [5.313, 9.75, 18.222], [6.737, 8.092, 20.79], [8.646, 4.15, 15.372], [4.074, 6.341, 21.892], [2.928, 1.093, 22.314], [9.24, 1.139, 18.76], [5.37, 8.091, 22.262], [4.126, 0.931, 17.902], [0.073, 6.344, 20.304], [5.322, 9.845, 20.306], [9.225, 4.441, 18.409], [0.118, 4.592, 22.259], [7.847, 2.842, 20.501], [7.85, 6.342, 20.499], [2.598, 4.585, 16.967], [6.361, 8.051, 18.712], [0.202, 7.207, 13.763], [3.564, 6.276, 16.587], [5.081, 6.427, 18.09], [6.541, 1.063, 18.668], [9.162, 9.699, 17.059], [8.178, 4.592, 22.312], [-0.063, 6.156, 18.19], [5.319, 2.843, 20.306], [2.93, 8.093, 22.314], [3.647, 2.933, 16.452], [1.724, 9.921, 16.851], [0.068, 2.841, 20.302], [9.323, 2.841, 21.889], [2.927, 4.593, 22.317], [0.066, 4.25, 13.602], [5.369, 4.591, 22.262], [9.326, 9.841, 21.892], [4.133, 10.523, 15.094], [9.322, 6.341, 21.889], [0.121, 1.093, 22.261], [7.66, 4.805, 17.066], [1.486, 4.592, 20.788], [2.6, 9.843, 20.502], [2.871, 0.992, 16.212], [5.322, 6.342, 20.305], [6.447, 10.013, 16.526], [9.046, 6.378, 16.811], [1.319, 4.635, 18.636], [8.18, 1.094, 22.317], [4.073, 9.843, 21.891], [6.736, 1.092, 20.791], [6.242, 6.066, 16.616], [0.184, 10.053, 18.195], [9.849, 5.864, 14.91], [6.579, 1.25, 14.459], [2.597, 2.843, 20.504], [2.6, 6.341, 20.502], [5.169, 2.798, 18.058], [5.37, 1.094, 22.264], [1.486, 1.092, 20.787], [2.315, 7.947, 16.563], [1.051, 6.269, 16.419], [7.848, 9.843, 20.508], [1.488, 8.092, 20.788], [1.323, 1.305, 18.559], [8.179, 8.09, 22.316], [0.12, 8.094, 22.26], [6.736, 4.592, 20.788], [6.472, 4.532, 18.7], [8.017, 0.817, 17.205], [-0.078, 2.792, 18.196], [3.938, 8.364, 17.794], [9.563, 1.937, 16.5], [6.529, 8.676, 13.87], [1.251, 8.502, 13.221], [6.767, 2.846, 16.654], [7.564, 2.844, 14.43], [2.211, 7.653, 11.931], [9.03, 1.977, 14.04], [0.012, 2.604, 14.973], [8.158, 6.596, 14.355], [2.322, 8.494, 14.69], [5.885, 10.157, 14.758]]}, "run_times": ["melt and quench of 2 cells with the learned potential PET-MAD, 64 runs (156 atoms): 2,020 to 5,730 s each on 4 vCPUs (AMD EPYC, Intel Xeon).", "r²SCAN relaxation, 128 runs (156 atoms): 102 to 724 s each on 16 vCPUs (AMD EPYC, Intel Xeon).", "HSE06 single point, 4 runs (156 atoms): 364 to 575 s each on 16 vCPUs (AMD EPYC)."]}